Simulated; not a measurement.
{"material": "Ga on InGaAs₂(110)", "family": "semiconductors under one contact", "design": {"semiconductor": "InGaAs2", "face": "(110)", "contact": "Ga"}, "name": "Ga on InGaAs₂(110)", "semiconductor": "InGaAs2", "semiconductor_face": "(110)", "contact": "Ga", "contact_structure": "α-gallium", "contact_space_group": "Cmce", "spin": "none, so any magnetic order is left out", "terminating_element": null, "segregated_element": null, "method": "Periodic cells of alternating semiconductor and contact, each with two interfaces and its own orientation of the contact, which takes the strain. The learned potential PET-MAD chose each cell's endings and arrangement. Our DFT code then relaxed all but the semiconductor's middle in r²SCAN (PAW, 480 eV). That build's own runs of the bulk crystals set its energies and levels against tables of the crystals' lattices, energies of formation and HSE06 band edges. Those tables and the comparison with measurements were made beforehand, with older builds of our DFT code. The potential searched cell 1 twice, on slabs with 6 and with 12 Å of the contact, and the first structure was kept unless the second was over 0.02 J/m² lower by that potential. A barrier joins r²SCAN's Fermi level to the bulk's HSE06 band edges through the electrostatic potential in that middle, with spin–orbit coupling in the valence edge. It and the interface energy are means of the cell's two interfaces. The interface energy is against the bulk semiconductor and the strained contact, whose strain energy is the learned potential's, at the chemical potentials given, which are in the middle of any range that is left free, and against the pure element for any added atoms. That with no reservoir has each cell at the potentials that favour it least, of those that the two crystals allow with the difference between the two mixed elements held as given. A relaxation has settled once its forces are under 0.12 eV/Å and the next step promises under 0.03 eV, or once they are under 0.35 eV/Å and two steps have gained under 0.03 eV.", "check_against_measurements": {"summary": "The calculated electron barriers were compared with 84 published values, for cleanly laid metals and a few silicides on 16 semiconductors, and their difference between two semiconductors under one contact was 0.42 eV off (root mean square), or 0.38 eV without two partly finished cases. Diamond, SiC, GaN and ZnO were then set aside, as their barriers had been 0.6 to 1.2 eV off in separate checks of changing the contact, and on the other eleven it was 0.30 eV off, against 0.58 eV for predicting none, with barriers that were 0.16 eV too low on average, and nearly 0.4 eV on ZnS, ZnTe and CdTe. The difference between two contacts on one III–V crystal was worse than predicting none, and so was that between two nitrides or other such compounds on Si or Ge. On Ge, counting a later comparison, six of the seven contacts that were calculated under 0.35 eV measure 0.49 to 0.60. The ordered alloys, InAs, GaSb, AlSb, AlP, BP, BAs, BeTe, CdSe, the polar faces of CdS, compound contacts on any of these but Si and Ge, hole barriers, interface energies and the effect of changing the face are unchecked.", "properties": {"electron barrier": {"bar": "missed, with an error in a change of 0.42 eV, against a bar of 0.40 and 1.50 for predicting no change, once two partly finished cases are counted", "least_change_taken_as_resolved": "0.45 eV"}}, "failed": {"a barrier's change between two contacts on one III–V crystal": "an error in a change of 0.22 eV, against a bar of 0.40 and 0.17 for predicting no change", "a barrier's change between two nitrides or other such compounds on Si or Ge": "an error in a change of 0.36 eV, against a bar of 0.40 and 0.26 for predicting no change"}}, "notes": ["arsenic's chemical potential is against its layers as r²SCAN relaxed them, which lie much further apart than in grey arsenic", "every interface is clean and at 0 K; the search lets the outer 3 to 4 Å of each crystal mix, which for a reactive metal can take up most or all of the contact, as that may be only 11 Å thick", "the search is short and can miss the lowest arrangement, and the barriers have no image lowering or band bending", "the k-mesh is shifted to leave out the zone's centre, so states at a band's very edge aren't sampled; a negative barrier means that the Fermi level lies in the band, and its size is rough", "VASP supplied the band edges' small steps from the k-mesh to the true extrema, and the spin–orbit shift", "the two mixed elements' chemical potentials differ as the energies of formation of InAs and GaAs do, or as nearly as the contact allows", "InGaAs₂ is an ordered crystal, which stands for the alloy with equal parts"], "caution": "Some of these results are doubtful; see the notes after them.", "electron_barrier_eV": 0.14, "hole_barrier_eV": 0.38, "hse06_band_gap_eV": 0.52, "interface_energy_J_per_m2": 0.53, "interface_energy_with_no_reservoir_J_per_m2": 0.53, "values_are": "means over the cells", "cells_without_a_result": 0, "barrier_standard_error_eV": 0.07, "barrier_standard_error_is": "from the 0.14 eV by which such a contact's cells usually scatter", "chemical_potentials_against_the_elements_eV": {"In": 0.0, "Ga": 0.0, "As": -0.79}, "cells": [{"contact_face": "(111)", "contact_strains_percent": [-0.3, -5.8], "area_angstrom2": 98.4, "formula": "As52Ga97In28", "electron_barrier_eV": 0.06, "hole_barrier_eV": 0.46, "interface_energy_J_per_m2": 0.49, "k_mesh": [4, 2, 1], "largest_force_eV_per_angstrom": 0.058, "relaxation_settled": true, "thickest_mixed_layer_angstrom": 0.0, "contact_atoms": 72, "contact_atoms_over_3.6_angstrom_from_the_semiconductors": 50, "structure_from_the_learned_potential": {"lattice_angstrom": [[8.308, 0.0, 0.0], [0.0, 11.84, 0.0], [-3.47, -1.06, 41.426]], "species": ["Ga", "Ga", "Ga", "Ga", "Ga", "Ga", "Ga", "Ga", "Ga", "Ga", "Ga", "Ga", "Ga", "Ga", "Ga", "Ga", "Ga", "Ga", "Ga", "Ga", "Ga", "In", "In", "In", "In", "As", "As", "As", "As", "As", "Ga", "Ga", "As", "As", "As", "Ga", "Ga", "As", "As", "As", "As", "In", "In", "In", "In", "Ga", "Ga", "Ga", "Ga", "As", "As", "As", "As", "As", "In", "As", "In", "As", "In", "As", "In", "Ga", "As", "Ga", "As", "Ga", "As", "Ga", "As", "As", "In", "As", "In", "As", "In", "As", "In", "Ga", "As", "Ga", "As", "Ga", "As", "Ga", "As", "As", "In", "As", "In", "As", "In", "As", "In", "Ga", "As", "Ga", "As", "Ga", "As", "Ga", "As", "As", "As", "As", "As", "In", "In", "In", "In", "Ga", "Ga", "Ga", "Ga", "As", "As", "As", "As", "As", "As", "As", "As", "In", "In", "In", "In", "Ga", "Ga", "Ga", "Ga", "Ga", "Ga", "Ga", "Ga", "Ga", "Ga", "Ga", "Ga", "Ga", "Ga", "Ga", "Ga", "Ga", "Ga", "Ga", "Ga", "Ga", "Ga", "Ga", "Ga", "Ga", "Ga", "Ga", "Ga", "Ga", "Ga", "Ga", "Ga", "Ga", "Ga", "Ga", "Ga", "Ga", "Ga", "Ga", "Ga", "Ga", "Ga", "Ga", "Ga", "Ga", "Ga", "Ga", "Ga", "Ga", "Ga", "Ga", "Ga"], "cartesian_positions_angstrom": [[5.119, 1.666, -18.438], [3.069, 7.64, -18.377], [7.21, 7.667, -18.381], [0.87, 1.722, -18.269], [5.007, 6.165, -17.866], [0.845, 6.214, -17.84], [2.905, 0.226, -17.902], [6.991, 12.008, -17.692], [8.046, 3.968, -17.271], [3.937, 3.864, -17.235], [1.837, 9.742, -17.132], [5.894, 9.714, -17.139], [6.19, 7.41, -15.886], [2.071, 7.405, -15.866], [7.782, 1.894, -15.841], [4.759, 1.922, -15.803], [4.348, 11.254, -15.705], [0.382, 11.283, -15.618], [2.116, 1.412, -15.682], [4.02, 5.936, -15.446], [8.168, 5.991, -15.414], [6.361, 2.929, -13.634], [6.084, 8.758, -13.575], [1.937, 8.737, -13.55], [2.211, 3.055, -13.554], [4.016, 10.364, -13.442], [8.182, 10.354, -13.424], [0.096, 4.62, -13.404], [4.311, 4.619, -13.406], [6.22, 1.355, -11.518], [4.129, 11.838, -11.443], [8.29, 11.836, -11.433], [2.064, 1.373, -11.506], [6.26, 7.273, -11.413], [2.106, 7.246, -11.403], [0.027, 5.921, -11.319], [4.202, 5.922, -11.318], [4.161, 10.5, -9.355], [0.015, 10.498, -9.348], [8.301, 4.527, -9.304], [4.153, 4.525, -9.305], [6.226, 2.931, -9.386], [2.07, 2.939, -9.37], [2.089, 8.899, -9.361], [6.242, 8.91, -9.36], [4.159, 11.845, -7.264], [0.005, 11.846, -7.262], [4.156, 5.925, -7.255], [-0.003, 5.926, -7.255], [6.236, 1.363, -7.281], [6.231, 7.297, -7.284], [2.078, 7.293, -7.282], [2.082, 1.363, -7.276], [0.0, 10.478, -5.193], [6.231, 8.88, -5.193], [0.0, 4.557, -5.193], [6.231, 2.96, -5.193], [4.154, 10.478, -5.193], [2.077, 8.88, -5.193], [4.154, 4.557, -5.193], [2.077, 2.96, -5.193], [0.0, 0.0, -3.116], [6.231, 7.283, -3.116], [0.0, 5.92, -3.116], [6.231, 1.363, -3.116], [4.154, 0.0, -3.116], [2.077, 7.283, -3.116], [4.154, 5.92, -3.116], [2.077, 1.363, -3.116], [0.0, 10.478, -1.038], [6.231, 8.88, -1.038], [0.0, 4.557, -1.038], [6.231, 2.96, -1.038], [4.154, 10.478, -1.038], [2.077, 8.88, -1.038], [4.154, 4.557, -1.038], [2.077, 2.96, -1.038], [0.0, 0.0, 1.038], [6.231, 7.283, 1.038], [0.0, 5.92, 1.038], [6.231, 1.363, 1.038], [4.154, 0.0, 1.038], [2.077, 7.283, 1.038], [4.154, 5.92, 1.038], [2.077, 1.363, 1.038], [0.0, 10.478, 3.116], [6.231, 8.88, 3.116], [0.0, 4.557, 3.116], [6.231, 2.96, 3.116], [4.154, 10.478, 3.116], [2.077, 8.88, 3.116], [4.154, 4.557, 3.116], [2.077, 2.96, 3.116], [0.0, 0.0, 5.193], [6.231, 7.283, 5.193], [0.0, 5.92, 5.193], [6.231, 1.363, 5.193], [4.154, 0.0, 5.193], [2.077, 7.283, 5.193], [4.154, 5.92, 5.193], [2.077, 1.363, 5.193], [8.298, 10.442, 7.229], [4.144, 10.442, 7.228], [0.003, 4.55, 7.244], [4.157, 4.551, 7.245], [6.237, 2.953, 7.292], [2.083, 2.952, 7.293], [2.063, 8.847, 7.31], [6.217, 8.847, 7.31], [0.052, 11.821, 9.253], [4.206, 11.821, 9.253], [4.104, 5.916, 9.294], [8.259, 5.916, 9.293], [6.271, 1.322, 9.371], [2.117, 1.323, 9.373], [2.037, 7.269, 9.434], [6.192, 7.268, 9.433], [4.019, 4.424, 11.245], [8.175, 4.425, 11.245], [0.107, 10.434, 11.278], [4.262, 10.431, 11.276], [1.934, 2.822, 11.524], [6.088, 2.826, 11.518], [2.178, 8.827, 11.571], [6.334, 8.827, 11.569], [4.146, 5.503, 13.391], [8.303, 5.505, 13.39], [0.066, 11.63, 13.404], [4.226, 11.624, 13.402], [3.227, 7.814, 13.894], [7.382, 7.816, 13.89], [1.395, 1.915, 14.012], [5.55, 1.912, 14.001], [5.222, 9.154, 14.486], [1.068, 9.154, 14.488], [6.141, 5.561, 14.762], [1.985, 5.557, 14.768], [3.439, 3.308, 14.795], [7.59, 3.309, 14.795], [6.394, 11.426, 14.901], [2.242, 11.426, 14.891], [6.625, 7.758, 16.408], [2.469, 7.751, 16.413], [0.654, 1.844, 16.532], [4.82, 1.841, 16.52], [1.574, 5.392, 17.258], [5.728, 5.402, 17.251], [3.613, 11.429, 17.036], [7.763, 11.43, 17.047], [3.611, 4.049, 17.519], [7.754, 4.048, 17.521], [5.599, 9.989, 17.312], [1.448, 9.992, 17.292], [2.53, 1.743, 18.127], [6.668, 1.747, 18.144], [4.406, 7.616, 17.977], [0.245, 7.604, 17.977], [4.698, 5.497, 19.641], [0.524, 5.479, 19.642], [6.715, 11.305, 19.499], [2.634, 11.298, 19.502], [3.742, 3.078, 20.053], [7.854, 3.063, 20.078], [5.609, 8.976, 19.919], [1.462, 8.973, 19.877], [5.624, 1.615, 20.648], [1.478, 1.642, 20.573], [7.551, 7.609, 20.568], [3.41, 7.636, 20.578], [4.504, 11.105, 21.127], [0.36, 11.112, 20.992], [6.632, 5.175, 21.112], [2.486, 5.199, 21.08], [6.893, 2.943, 22.595], [2.734, 2.958, 22.522], [0.692, 8.878, 22.468], [4.843, 8.918, 22.555]]}, "structure_relaxed_in_r2scan": {"lattice_angstrom": [[8.308, 0.0, 0.0], [0.0, 11.84, 0.0], [-3.498, -1.066, 41.471]], "species": ["Ga", "Ga", "Ga", "Ga", "Ga", "Ga", "Ga", "Ga", "Ga", "Ga", "Ga", "Ga", "Ga", "Ga", "Ga", "Ga", "Ga", "Ga", "Ga", "Ga", "Ga", "In", "In", "In", "In", "As", "As", "As", "As", "As", "Ga", "Ga", "As", "As", "As", "Ga", "Ga", "As", "As", "As", "As", "In", "In", "In", "In", "Ga", "Ga", "Ga", "Ga", "As", "As", "As", "As", "As", "In", "As", "In", "As", "In", "As", "In", "Ga", "As", "Ga", "As", "Ga", "As", "Ga", "As", "As", "In", "As", "In", "As", "In", "As", "In", "Ga", "As", "Ga", "As", "Ga", "As", "Ga", "As", "As", "In", "As", "In", "As", "In", "As", "In", "Ga", "As", "Ga", "As", "Ga", "As", "Ga", "As", "As", "As", "As", "As", "In", "In", "In", "In", "Ga", "Ga", "Ga", "Ga", "As", "As", "As", "As", "As", "As", "As", "As", "In", "In", "In", "In", "Ga", "Ga", "Ga", "Ga", "Ga", "Ga", "Ga", "Ga", "Ga", "Ga", "Ga", "Ga", "Ga", "Ga", "Ga", "Ga", "Ga", "Ga", "Ga", "Ga", "Ga", "Ga", "Ga", "Ga", "Ga", "Ga", "Ga", "Ga", "Ga", "Ga", "Ga", "Ga", "Ga", "Ga", "Ga", "Ga", "Ga", "Ga", "Ga", "Ga", "Ga", "Ga", "Ga", "Ga", "Ga", "Ga", "Ga", "Ga", "Ga", "Ga", "Ga", "Ga"], "cartesian_positions_angstrom": [[5.152, 1.708, -18.473], [3.063, 7.654, -18.382], [7.206, 7.663, -18.38], [0.899, 1.751, -18.306], [4.969, 6.159, -17.889], [0.823, 6.198, -17.873], [2.898, 0.172, -17.933], [6.993, 11.992, -17.698], [8.072, 3.957, -17.278], [3.967, 3.866, -17.263], [1.822, 9.734, -17.12], [5.879, 9.707, -17.153], [6.211, 7.403, -15.897], [2.087, 7.39, -15.883], [7.756, 1.909, -15.831], [4.733, 1.969, -15.772], [4.355, 11.275, -15.698], [0.339, 11.312, -15.616], [2.137, 1.369, -15.686], [4.093, 6.0, -15.416], [8.228, 6.041, -15.412], [6.36, 2.924, -13.623], [6.073, 8.752, -13.593], [1.933, 8.746, -13.574], [2.214, 3.053, -13.569], [4.01, 10.377, -13.429], [8.168, 10.359, -13.412], [0.091, 4.614, -13.415], [4.313, 4.615, -13.396], [6.214, 1.349, -11.508], [4.12, 11.837, -11.433], [8.288, 11.829, -11.428], [2.056, 1.371, -11.514], [6.251, 7.273, -11.416], [2.098, 7.249, -11.416], [0.019, 5.914, -11.327], [4.192, 5.918, -11.313], [4.158, 10.494, -9.346], [0.013, 10.493, -9.339], [8.298, 4.525, -9.302], [4.147, 4.522, -9.297], [6.222, 2.93, -9.391], [2.066, 2.931, -9.384], [2.087, 8.893, -9.372], [6.241, 8.906, -9.368], [4.158, 11.842, -7.264], [0.005, 11.843, -7.262], [4.152, 5.922, -7.256], [-0.005, 5.922, -7.257], [6.235, 1.362, -7.283], [6.228, 7.293, -7.286], [2.074, 7.289, -7.284], [2.08, 1.363, -7.278], [0.0, 10.478, -5.193], [6.231, 8.88, -5.193], [0.0, 4.557, -5.193], [6.231, 2.96, -5.193], [4.154, 10.478, -5.193], [2.077, 8.88, -5.193], [4.154, 4.557, -5.193], [2.077, 2.96, -5.193], [0.0, 0.0, -3.116], [6.231, 7.283, -3.116], [0.0, 5.92, -3.116], [6.231, 1.363, -3.116], [4.154, 0.0, -3.116], [2.077, 7.283, -3.116], [4.154, 5.92, -3.116], [2.077, 1.363, -3.116], [0.0, 10.478, -1.038], [6.231, 8.88, -1.038], [0.0, 4.557, -1.038], [6.231, 2.96, -1.038], [4.154, 10.478, -1.038], [2.077, 8.88, -1.038], [4.154, 4.557, -1.038], [2.077, 2.96, -1.038], [0.0, 0.0, 1.038], [6.231, 7.283, 1.038], [0.0, 5.92, 1.038], [6.231, 1.363, 1.038], [4.154, 0.0, 1.038], [2.077, 7.283, 1.038], [4.154, 5.92, 1.038], [2.077, 1.363, 1.038], [0.0, 10.478, 3.116], [6.231, 8.88, 3.116], [0.0, 4.557, 3.116], [6.231, 2.96, 3.116], [4.154, 10.478, 3.116], [2.077, 8.88, 3.116], [4.154, 4.557, 3.116], [2.077, 2.96, 3.116], [0.0, 0.0, 5.193], [6.231, 7.283, 5.193], [0.0, 5.92, 5.193], [6.231, 1.363, 5.193], [4.154, 0.0, 5.193], [2.077, 7.283, 5.193], [4.154, 5.92, 5.193], [2.077, 1.363, 5.193], [8.3, 10.436, 7.216], [4.145, 10.436, 7.216], [0.01, 4.546, 7.237], [4.162, 4.547, 7.237], [6.244, 2.954, 7.293], [2.09, 2.952, 7.295], [2.065, 8.844, 7.313], [6.219, 8.844, 7.313], [0.056, 11.818, 9.237], [4.209, 11.819, 9.236], [4.111, 5.917, 9.285], [8.266, 5.917, 9.283], [6.275, 1.32, 9.355], [2.121, 1.321, 9.361], [2.044, 7.271, 9.428], [6.199, 7.269, 9.425], [4.023, 4.42, 11.222], [8.177, 4.421, 11.22], [0.117, 10.434, 11.257], [4.275, 10.426, 11.249], [1.934, 2.825, 11.519], [6.091, 2.825, 11.509], [2.192, 8.82, 11.586], [6.35, 8.815, 11.583], [4.116, 5.503, 13.382], [8.275, 5.506, 13.381], [0.107, 11.648, 13.372], [4.272, 11.648, 13.357], [3.217, 7.804, 13.902], [7.374, 7.808, 13.902], [1.453, 1.874, 14.008], [5.613, 1.87, 13.993], [5.183, 9.166, 14.53], [1.032, 9.17, 14.53], [6.123, 5.517, 14.779], [1.965, 5.51, 14.788], [3.458, 3.304, 14.744], [7.6, 3.305, 14.746], [6.442, 11.379, 14.901], [2.303, 11.382, 14.881], [6.611, 7.793, 16.4], [2.456, 7.785, 16.405], [0.646, 1.887, 16.543], [4.809, 1.88, 16.529], [1.566, 5.451, 17.271], [5.723, 5.464, 17.264], [3.599, 11.469, 17.063], [7.755, 11.48, 17.078], [3.573, 4.033, 17.508], [7.71, 4.026, 17.515], [5.587, 10.042, 17.309], [1.43, 10.039, 17.284], [2.499, 1.754, 18.175], [6.622, 1.759, 18.202], [4.397, 7.699, 17.976], [0.232, 7.689, 17.974], [4.705, 5.49, 19.632], [0.528, 5.471, 19.631], [6.745, 11.296, 19.506], [2.66, 11.296, 19.517], [3.756, 3.079, 20.086], [7.866, 3.06, 20.122], [5.621, 8.981, 19.955], [1.475, 8.977, 19.899], [5.63, 1.612, 20.651], [1.488, 1.642, 20.578], [7.543, 7.562, 20.558], [3.402, 7.592, 20.571], [4.506, 11.112, 21.183], [0.361, 11.124, 21.048], [6.631, 5.162, 21.138], [2.485, 5.187, 21.1], [6.89, 2.945, 22.642], [2.733, 2.979, 22.56], [0.694, 8.83, 22.454], [4.814, 8.875, 22.575]]}}, {"contact_face": "(201)", "contact_strains_percent": [1.1, -4.8], "area_angstrom2": 73.8, "formula": "As39Ga66In19", "electron_barrier_eV": 0.13, "hole_barrier_eV": 0.39, "interface_energy_J_per_m2": 0.6, "rough_electron_barriers_at_the_semiconductors_upper_and_lower_faces_from_the_field_in_its_middle_eV": [0.19, 0.07], "k_mesh": [4, 4, 1], "largest_force_eV_per_angstrom": 0.075, "relaxation_settled": true, "thickest_mixed_layer_angstrom": 0.0, "contact_atoms": 45, "contact_atoms_over_3.6_angstrom_from_the_semiconductors": 29, "structure_from_the_learned_potential": {"lattice_angstrom": [[4.154, 5.92, 0.0], [-8.308, 5.92, 0.0], [0.981, -0.073, 39.542]], "species": ["Ga", "Ga", "Ga", "Ga", "Ga", "Ga", "Ga", "Ga", "Ga", "Ga", "Ga", "Ga", "Ga", "Ga", "Ga", "As", "As", "As", "Ga", "As", "As", "As", "In", "In", "In", "Ga", "Ga", "Ga", "As", "As", "As", "As", "In", "As", "In", "As", "In", "Ga", "As", "Ga", "As", "Ga", "As", "As", "In", "As", "In", "As", "In", "Ga", "As", "Ga", "As", "Ga", "As", "As", "In", "As", "In", "As", "In", "Ga", "As", "Ga", "As", "Ga", "As", "As", "As", "As", "In", "In", "In", "Ga", "Ga", "Ga", "As", "As", "As", "As", "As", "As", "In", "In", "In", "Ga", "Ga", "Ga", "As", "As", "As", "Ga", "Ga", "Ga", "Ga", "In", "Ga", "Ga", "Ga", "Ga", "Ga", "Ga", "Ga", "Ga", "Ga", "Ga", "Ga", "Ga", "Ga", "Ga", "Ga", "Ga", "Ga", "Ga", "Ga", "Ga", "Ga", "Ga", "Ga", "Ga", "Ga", "Ga", "Ga", "Ga"], "cartesian_positions_angstrom": [[0.567, 8.415, -15.299], [-5.322, 8.422, -15.632], [1.791, 6.153, -15.256], [-4.099, 6.081, -15.401], [-7.962, 6.436, -15.128], [-1.386, 6.472, -14.938], [-3.26, 9.781, -14.521], [2.918, 4.654, -13.429], [-3.614, 4.454, -13.501], [-1.556, 2.804, -13.475], [0.172, 4.735, -13.472], [-1.439, 8.609, -13.437], [1.311, 2.366, -13.667], [-4.076, 5.862, -11.492], [-4.294, 11.68, -11.353], [-6.315, 7.098, -11.598], [2.125, 7.375, -11.441], [-2.019, 7.352, -11.421], [0.035, 5.997, -11.332], [-4.142, 4.636, -9.336], [0.065, 4.57, -9.332], [-4.207, 10.39, -9.292], [-2.062, 3.051, -9.348], [-6.265, 8.753, -9.47], [-2.043, 8.933, -9.331], [-4.18, 11.829, -7.258], [-4.15, 5.953, -7.243], [0.029, 5.929, -7.25], [2.085, 7.317, -7.297], [-2.052, 7.293, -7.276], [-6.255, 7.271, -7.297], [-4.154, 4.557, -5.193], [-2.077, 8.88, -5.193], [-4.154, 10.478, -5.193], [-6.231, 8.88, -5.193], [0.0, 4.557, -5.193], [-2.077, 2.96, -5.193], [-4.154, 5.92, -3.116], [-2.077, 7.283, -3.116], [-8.308, 5.92, -3.116], [-6.231, 7.283, -3.116], [0.0, 5.92, -3.116], [2.077, 7.283, -3.116], [-4.154, 4.557, -1.038], [-2.077, 8.88, -1.038], [-4.154, 10.478, -1.038], [-6.231, 8.88, -1.038], [0.0, 4.557, -1.038], [-2.077, 2.96, -1.038], [-4.154, 5.92, 1.038], [-2.077, 7.283, 1.038], [-8.308, 5.92, 1.038], [-6.231, 7.283, 1.038], [0.0, 5.92, 1.038], [2.077, 7.283, 1.038], [-4.154, 4.557, 3.116], [-2.077, 8.88, 3.116], [-4.154, 10.478, 3.116], [-6.231, 8.88, 3.116], [0.0, 4.557, 3.116], [-2.077, 2.96, 3.116], [-4.154, 5.92, 5.193], [-2.077, 7.283, 5.193], [-8.308, 5.92, 5.193], [-6.231, 7.283, 5.193], [0.0, 5.92, 5.193], [2.077, 7.283, 5.193], [-4.157, 10.471, 7.248], [-4.161, 4.537, 7.252], [-0.002, 4.555, 7.275], [-6.235, 8.879, 7.269], [-2.078, 2.95, 7.286], [-2.086, 8.865, 7.284], [-4.15, 11.848, 9.296], [-4.168, 5.89, 9.32], [-0.006, 5.924, 9.352], [-6.227, 7.282, 9.348], [2.078, 7.289, 9.386], [-2.096, 7.264, 9.369], [-4.146, 10.478, 11.347], [-4.184, 4.517, 11.393], [-0.011, 4.578, 11.45], [-6.247, 8.933, 11.39], [-2.073, 2.95, 11.496], [-2.101, 8.832, 11.478], [-4.115, 11.833, 13.38], [-4.222, 5.818, 13.481], [0.048, 5.873, 13.566], [-6.235, 7.348, 13.471], [2.113, 7.279, 13.615], [-2.104, 7.134, 13.531], [-4.71, 4.401, 15.475], [-3.536, 10.53, 15.423], [-2.012, 8.292, 15.64], [0.128, 4.621, 15.761], [-2.154, 2.962, 15.793], [1.459, 2.481, 15.63], [-4.364, 8.341, 16.724], [-5.922, 6.253, 16.775], [-2.449, 6.993, 17.912], [0.095, 7.362, 17.222], [-8.423, 6.796, 17.369], [2.669, 4.613, 17.338], [-3.857, 4.961, 17.883], [-3.546, 9.178, 19.025], [-1.267, 2.987, 18.542], [0.231, 5.031, 18.391], [-6.644, 5.453, 19.066], [-3.652, 3.265, 19.745], [-6.022, 9.495, 19.791], [-1.415, 7.65, 20.165], [-7.669, 7.675, 19.933], [-4.599, 5.64, 20.61], [1.122, 5.766, 20.708], [-1.767, 1.932, 20.979], [-4.058, 7.997, 21.238], [-1.103, 5.821, 22.027], [-7.236, 5.771, 21.689], [-2.827, 4.012, 22.204], [-5.139, 10.313, 22.158], [-1.858, 8.211, 22.804], [-8.251, 8.058, 22.798], [0.81, 4.494, 23.263], [-5.219, 4.781, 22.992]]}, "structure_relaxed_in_r2scan": {"lattice_angstrom": [[4.154, 5.92, 0.0], [-8.308, 5.92, 0.0], [0.921, -0.107, 39.471]], "species": ["Ga", "Ga", "Ga", "Ga", "Ga", "Ga", "Ga", "Ga", "Ga", "Ga", "Ga", "Ga", "Ga", "Ga", "Ga", "As", "As", "As", "Ga", "As", "As", "As", "In", "In", "In", "Ga", "Ga", "Ga", "As", "As", "As", "As", "In", "As", "In", "As", "In", "Ga", "As", "Ga", "As", "Ga", "As", "As", "In", "As", "In", "As", "In", "Ga", "As", "Ga", "As", "Ga", "As", "As", "In", "As", "In", "As", "In", "Ga", "As", "Ga", "As", "Ga", "As", "As", "As", "As", "In", "In", "In", "Ga", "Ga", "Ga", "As", "As", "As", "As", "As", "As", "In", "In", "In", "Ga", "Ga", "Ga", "As", "As", "As", "Ga", "Ga", "Ga", "Ga", "In", "Ga", "Ga", "Ga", "Ga", "Ga", "Ga", "Ga", "Ga", "Ga", "Ga", "Ga", "Ga", "Ga", "Ga", "Ga", "Ga", "Ga", "Ga", "Ga", "Ga", "Ga", "Ga", "Ga", "Ga", "Ga", "Ga", "Ga", "Ga"], "cartesian_positions_angstrom": [[0.554, 8.43, -15.346], [-5.3, 8.376, -15.633], [1.843, 6.206, -15.245], [-3.982, 6.067, -15.364], [-7.953, 6.462, -15.157], [-1.31, 6.537, -14.964], [-3.301, 9.816, -14.48], [2.847, 4.644, -13.384], [-3.672, 4.396, -13.471], [-1.599, 2.817, -13.436], [0.16, 4.726, -13.519], [-1.478, 8.63, -13.394], [1.325, 2.388, -13.679], [-4.085, 5.863, -11.491], [-4.303, 11.668, -11.347], [-6.335, 7.089, -11.605], [2.107, 7.362, -11.436], [-2.028, 7.337, -11.404], [0.016, 5.96, -11.363], [-4.14, 4.639, -9.328], [0.07, 4.567, -9.325], [-4.212, 10.378, -9.273], [-2.055, 3.051, -9.354], [-6.27, 8.743, -9.481], [-2.038, 8.931, -9.327], [-4.181, 11.827, -7.259], [-4.153, 5.949, -7.243], [0.028, 5.924, -7.255], [2.082, 7.315, -7.298], [-2.054, 7.289, -7.278], [-6.255, 7.272, -7.299], [-4.154, 4.557, -5.193], [-2.077, 8.88, -5.193], [-4.154, 10.478, -5.193], [-6.231, 8.88, -5.193], [0.0, 4.557, -5.193], [-2.077, 2.96, -5.193], [-4.154, 5.92, -3.116], [-2.077, 7.283, -3.116], [-8.308, 5.92, -3.116], [-6.231, 7.283, -3.116], [0.0, 5.92, -3.116], [2.077, 7.283, -3.116], [-4.154, 4.557, -1.038], [-2.077, 8.88, -1.038], [-4.154, 10.478, -1.038], [-6.231, 8.88, -1.038], [0.0, 4.557, -1.038], [-2.077, 2.96, -1.038], [-4.154, 5.92, 1.038], [-2.077, 7.283, 1.038], [-8.308, 5.92, 1.038], [-6.231, 7.283, 1.038], [0.0, 5.92, 1.038], [2.077, 7.283, 1.038], [-4.154, 4.557, 3.116], [-2.077, 8.88, 3.116], [-4.154, 10.478, 3.116], [-6.231, 8.88, 3.116], [0.0, 4.557, 3.116], [-2.077, 2.96, 3.116], [-4.154, 5.92, 5.193], [-2.077, 7.283, 5.193], [-8.308, 5.92, 5.193], [-6.231, 7.283, 5.193], [0.0, 5.92, 5.193], [2.077, 7.283, 5.193], [-4.154, 10.471, 7.246], [-4.16, 4.542, 7.254], [-0.001, 4.56, 7.271], [-6.235, 8.875, 7.275], [-2.075, 2.949, 7.288], [-2.084, 8.859, 7.293], [-4.148, 11.839, 9.3], [-4.166, 5.884, 9.332], [-0.001, 5.922, 9.352], [-6.227, 7.277, 9.351], [2.083, 7.284, 9.38], [-2.094, 7.259, 9.379], [-4.14, 10.451, 11.335], [-4.177, 4.498, 11.389], [-0.007, 4.593, 11.443], [-6.255, 8.924, 11.397], [-2.054, 2.947, 11.488], [-2.094, 8.807, 11.505], [-4.097, 11.807, 13.377], [-4.206, 5.768, 13.508], [0.068, 5.883, 13.576], [-6.221, 7.319, 13.464], [2.138, 7.272, 13.595], [-2.1, 7.129, 13.575], [-4.608, 4.36, 15.549], [-3.542, 10.485, 15.425], [-2.043, 8.328, 15.689], [0.236, 4.59, 15.71], [-2.018, 2.974, 15.717], [1.414, 2.402, 15.616], [-4.428, 8.358, 16.812], [-5.887, 6.259, 16.774], [-2.435, 6.996, 17.938], [0.13, 7.618, 17.32], [-8.414, 6.78, 17.367], [2.588, 4.71, 17.282], [-3.877, 5.016, 17.953], [-3.524, 9.164, 19.071], [-1.282, 3.027, 18.533], [0.133, 5.126, 18.339], [-6.645, 5.42, 19.032], [-3.69, 3.229, 19.738], [-6.038, 9.48, 19.686], [-1.529, 7.727, 20.265], [-7.659, 7.652, 19.89], [-4.6, 5.611, 20.646], [1.127, 5.74, 20.67], [-1.757, 1.896, 20.967], [-4.19, 7.992, 21.246], [-1.119, 5.799, 21.975], [-7.172, 5.734, 21.623], [-2.854, 4.013, 22.132], [-5.148, 10.386, 22.076], [-1.867, 8.25, 22.822], [-8.18, 8.064, 22.689], [0.824, 4.478, 23.218], [-5.198, 4.815, 23.056]]}}, {"contact_face": "(010)", "contact_strains_percent": [-1.9, -7.0], "area_angstrom2": 73.8, "formula": "As39Ga81In18", "electron_barrier_eV": 0.2, "hole_barrier_eV": 0.32, "interface_energy_J_per_m2": 0.37, "k_mesh": [4, 2, 1], "largest_force_eV_per_angstrom": 0.063, "relaxation_settled": true, "thickest_mixed_layer_angstrom": 0.0, "contact_atoms": 60, "contact_atoms_over_3.6_angstrom_from_the_semiconductors": 48, "structure_from_the_learned_potential": {"lattice_angstrom": [[0.0, 5.92, 0.0], [-12.462, 0.0, 0.0], [4.138, 2.946, 42.72]], "species": ["Ga", "Ga", "Ga", "Ga", "Ga", "Ga", "Ga", "Ga", "Ga", "Ga", "Ga", "Ga", "Ga", "Ga", "Ga", "As", "Ga", "As", "As", "Ga", "As", "As", "As", "In", "In", "In", "Ga", "Ga", "Ga", "As", "As", "As", "As", "In", "As", "In", "As", "In", "Ga", "As", "Ga", "As", "Ga", "As", "As", "In", "As", "In", "As", "In", "Ga", "As", "Ga", "As", "Ga", "As", "As", "In", "As", "In", "As", "In", "Ga", "As", "Ga", "As", "Ga", "As", "As", "As", "As", "In", "In", "In", "Ga", "Ga", "Ga", "As", "As", "As", "As", "As", "As", "In", "In", "In", "Ga", "Ga", "As", "Ga", "As", "As", "Ga", "Ga", "Ga", "Ga", "Ga", "Ga", "Ga", "Ga", "Ga", "Ga", "Ga", "Ga", "Ga", "Ga", "Ga", "Ga", "Ga", "Ga", "Ga", "Ga", "Ga", "Ga", "Ga", "Ga", "Ga", "Ga", "Ga", "Ga", "Ga", "Ga", "Ga", "Ga", "Ga", "Ga", "Ga", "Ga", "Ga", "Ga", "Ga", "Ga", "Ga", "Ga", "Ga", "Ga", "Ga", "Ga"], "cartesian_positions_angstrom": [[-9.071, 0.271, -15.173], [-2.926, 0.756, -15.181], [-8.542, 2.801, -15.059], [-6.055, 0.484, -15.087], [-10.811, 4.292, -15.246], [-12.401, 0.444, -15.094], [-4.528, 2.736, -15.22], [-2.269, 4.191, -15.005], [-4.609, 4.799, -13.639], [-10.915, 2.141, -13.78], [-1.379, 2.144, -13.646], [-7.629, 4.838, -13.538], [-6.382, 2.633, -13.505], [-12.582, 4.349, -13.362], [-4.166, 5.881, -11.455], [-2.027, 1.291, -11.456], [-8.268, 5.905, -11.394], [-10.406, 1.282, -11.526], [-6.227, 1.435, -11.4], [-12.458, 5.766, -11.325], [-4.137, 4.598, -9.346], [-8.329, 4.577, -9.332], [-12.445, 4.506, -9.259], [-2.084, 2.961, -9.395], [-10.372, 2.921, -9.429], [-6.227, 3.035, -9.322], [-4.145, 5.934, -7.254], [-8.317, 5.93, -7.251], [-12.456, 5.931, -7.238], [-2.075, 1.373, -7.293], [-10.38, 1.374, -7.297], [-6.229, 1.372, -7.285], [-8.308, 4.557, -5.193], [-10.385, 2.96, -5.193], [-4.154, 4.557, -5.193], [-6.231, 2.96, -5.193], [-12.462, 4.557, -5.193], [-2.077, 2.96, -5.193], [-8.308, 0.0, -3.116], [-10.385, 1.363, -3.116], [-4.154, 0.0, -3.116], [-6.231, 1.363, -3.116], [-12.462, 0.0, -3.116], [-2.077, 1.363, -3.116], [-8.308, 4.557, -1.038], [-10.385, 2.96, -1.038], [-4.154, 4.557, -1.038], [-6.231, 2.96, -1.038], [-12.462, 4.557, -1.038], [-2.077, 2.96, -1.038], [-8.308, 0.0, 1.038], [-10.385, 1.363, 1.038], [-4.154, 0.0, 1.038], [-6.231, 1.363, 1.038], [-12.462, 0.0, 1.038], [-2.077, 1.363, 1.038], [-8.308, 4.557, 3.116], [-10.385, 2.96, 3.116], [-4.154, 4.557, 3.116], [-6.231, 2.96, 3.116], [-12.462, 4.557, 3.116], [-2.077, 2.96, 3.116], [-8.308, 0.0, 5.193], [-10.385, 1.363, 5.193], [-4.154, 0.0, 5.193], [-6.231, 1.363, 5.193], [-12.462, 0.0, 5.193], [-2.077, 1.363, 5.193], [-8.31, 4.544, 7.245], [-4.153, 4.546, 7.26], [-12.467, 4.549, 7.266], [-2.079, 2.947, 7.278], [-6.232, 2.952, 7.282], [-10.392, 2.952, 7.28], [-8.307, 5.912, 9.297], [-4.166, 5.915, 9.321], [-12.458, 5.923, 9.328], [-6.232, 1.358, 9.374], [-2.081, 1.36, 9.369], [-10.386, 1.359, 9.371], [-8.299, 4.496, 11.324], [-4.184, 4.564, 11.403], [-12.453, 4.586, 11.42], [-2.081, 3.024, 11.406], [-10.399, 2.951, 11.47], [-6.229, 2.912, 11.502], [-8.313, 5.754, 13.391], [-4.124, 5.892, 13.465], [-2.081, 1.416, 13.477], [-0.018, 5.865, 13.531], [-10.345, 1.275, 13.528], [-6.261, 1.265, 13.596], [-8.436, 4.338, 15.427], [-3.493, 4.813, 15.602], [-2.239, 2.615, 15.578], [-9.691, 2.129, 15.713], [-0.463, 4.773, 15.707], [-6.779, 2.127, 15.842], [-10.59, 4.163, 17.067], [-4.403, 2.776, 17.124], [-1.93, 0.451, 17.153], [-8.262, 0.427, 17.161], [-4.93, 6.175, 17.236], [-11.232, 0.727, 17.243], [-0.382, 2.696, 17.29], [-6.662, 4.277, 17.309], [-10.816, 3.632, 19.544], [-7.79, 0.752, 19.598], [-4.589, 3.575, 19.539], [-1.548, 0.576, 19.615], [-1.138, 3.278, 19.597], [-10.484, 6.336, 19.622], [-7.348, 3.327, 19.554], [-4.253, 6.174, 19.653], [-12.087, 1.829, 21.21], [-8.909, 4.843, 21.18], [-5.804, 1.8, 21.142], [-2.7, 4.656, 21.188], [-9.304, 2.251, 21.18], [-6.215, 5.09, 21.2], [-3.053, 2.06, 21.18], [-12.383, 5.082, 21.132], [-12.39, 2.124, 23.658], [-9.314, 5.207, 23.612], [-6.218, 2.132, 23.583], [-3.063, 5.026, 23.611], [-2.704, 1.706, 23.605], [-12.089, 4.789, 23.58], [-8.91, 1.884, 23.609], [-5.806, 4.766, 23.642], [-1.141, 6.238, 25.189], [-10.487, 3.37, 25.17], [-7.352, 6.283, 25.229], [-4.262, 3.217, 25.135], [-10.818, 0.673, 25.244], [-7.788, 3.711, 25.184], [-4.59, 0.621, 25.249], [-1.55, 3.543, 25.172]]}, "structure_relaxed_in_r2scan": {"lattice_angstrom": [[0.0, 5.92, 0.0], [-12.462, 0.0, 0.0], [4.347, 2.969, 42.706]], "species": ["Ga", "Ga", "Ga", "Ga", "Ga", "Ga", "Ga", "Ga", "Ga", "Ga", "Ga", "Ga", "Ga", "Ga", "Ga", "As", "Ga", "As", "As", "Ga", "As", "As", "As", "In", "In", "In", "Ga", "Ga", "Ga", "As", "As", "As", "As", "In", "As", "In", "As", "In", "Ga", "As", "Ga", "As", "Ga", "As", "As", "In", "As", "In", "As", "In", "Ga", "As", "Ga", "As", "Ga", "As", "As", "In", "As", "In", "As", "In", "Ga", "As", "Ga", "As", "Ga", "As", "As", "As", "As", "In", "In", "In", "Ga", "Ga", "Ga", "As", "As", "As", "As", "As", "As", "In", "In", "In", "Ga", "Ga", "As", "Ga", "As", "As", "Ga", "Ga", "Ga", "Ga", "Ga", "Ga", "Ga", "Ga", "Ga", "Ga", "Ga", "Ga", "Ga", "Ga", "Ga", "Ga", "Ga", "Ga", "Ga", "Ga", "Ga", "Ga", "Ga", "Ga", "Ga", "Ga", "Ga", "Ga", "Ga", "Ga", "Ga", "Ga", "Ga", "Ga", "Ga", "Ga", "Ga", "Ga", "Ga", "Ga", "Ga", "Ga", "Ga", "Ga", "Ga", "Ga"], "cartesian_positions_angstrom": [[-9.165, 0.29, -15.143], [-3.041, 0.74, -15.159], [-8.525, 2.817, -15.107], [-6.002, 0.462, -15.075], [-10.825, 4.224, -15.266], [-12.338, 0.436, -15.078], [-4.568, 2.794, -15.239], [-2.269, 4.153, -15.032], [-4.502, 4.792, -13.626], [-10.84, 2.119, -13.768], [-1.375, 2.056, -13.695], [-7.636, 4.888, -13.588], [-6.424, 2.638, -13.503], [-12.624, 4.312, -13.364], [-4.159, 5.885, -11.447], [-2.021, 1.299, -11.454], [-8.246, 5.891, -11.406], [-10.399, 1.28, -11.5], [-6.218, 1.447, -11.385], [-12.463, 5.758, -11.325], [-4.129, 4.605, -9.33], [-8.328, 4.579, -9.32], [-12.442, 4.505, -9.239], [-2.077, 2.964, -9.403], [-10.37, 2.927, -9.419], [-6.221, 3.046, -9.321], [-4.141, 5.94, -7.251], [-8.316, 5.933, -7.252], [-12.456, 5.936, -7.238], [-2.074, 1.38, -7.294], [-10.379, 1.376, -7.291], [-6.228, 1.373, -7.288], [-8.308, 4.557, -5.193], [-10.385, 2.96, -5.193], [-4.154, 4.557, -5.193], [-6.231, 2.96, -5.193], [-12.462, 4.557, -5.193], [-2.077, 2.96, -5.193], [-8.308, 0.0, -3.116], [-10.385, 1.363, -3.116], [-4.154, 0.0, -3.116], [-6.231, 1.363, -3.116], [-12.462, 0.0, -3.116], [-2.077, 1.363, -3.116], [-8.308, 4.557, -1.038], [-10.385, 2.96, -1.038], [-4.154, 4.557, -1.038], [-6.231, 2.96, -1.038], [-12.462, 4.557, -1.038], [-2.077, 2.96, -1.038], [-8.308, 0.0, 1.038], [-10.385, 1.363, 1.038], [-4.154, 0.0, 1.038], [-6.231, 1.363, 1.038], [-12.462, 0.0, 1.038], [-2.077, 1.363, 1.038], [-8.308, 4.557, 3.116], [-10.385, 2.96, 3.116], [-4.154, 4.557, 3.116], [-6.231, 2.96, 3.116], [-12.462, 4.557, 3.116], [-2.077, 2.96, 3.116], [-8.308, 0.0, 5.193], [-10.385, 1.363, 5.193], [-4.154, 0.0, 5.193], [-6.231, 1.363, 5.193], [-12.462, 0.0, 5.193], [-2.077, 1.363, 5.193], [-8.308, 4.55, 7.244], [-4.149, 4.552, 7.258], [-12.464, 4.554, 7.262], [-2.075, 2.949, 7.28], [-6.227, 2.957, 7.282], [-10.388, 2.955, 7.282], [-8.301, 5.92, 9.297], [-4.16, 5.921, 9.32], [-12.449, 5.93, 9.323], [-6.225, 1.362, 9.368], [-2.074, 1.362, 9.37], [-10.38, 1.367, 9.372], [-8.283, 4.495, 11.305], [-4.17, 4.567, 11.39], [-12.433, 4.595, 11.402], [-2.063, 3.036, 11.404], [-10.381, 2.956, 11.476], [-6.212, 2.915, 11.493], [-8.296, 5.751, 13.392], [-4.084, 5.878, 13.476], [-2.053, 1.43, 13.464], [0.008, 5.873, 13.521], [-10.318, 1.29, 13.524], [-6.232, 1.27, 13.571], [-8.438, 4.314, 15.435], [-3.456, 4.861, 15.648], [-2.246, 2.612, 15.586], [-9.649, 2.062, 15.75], [-0.325, 4.773, 15.697], [-6.668, 2.118, 15.836], [-10.55, 4.137, 17.093], [-4.35, 2.806, 17.176], [-1.83, 0.433, 17.151], [-8.17, 0.435, 17.148], [-4.957, 6.198, 17.218], [-11.283, 0.727, 17.234], [-0.369, 2.754, 17.293], [-6.627, 4.237, 17.32], [-10.841, 3.602, 19.541], [-7.852, 0.756, 19.584], [-4.635, 3.549, 19.568], [-1.583, 0.575, 19.605], [-1.168, 3.303, 19.571], [-10.534, 6.316, 19.625], [-7.392, 3.326, 19.528], [-4.337, 6.198, 19.656], [-12.164, 1.824, 21.219], [-8.942, 4.812, 21.15], [-5.913, 1.77, 21.135], [-2.748, 4.656, 21.183], [-9.39, 2.213, 21.221], [-6.24, 5.07, 21.207], [-3.048, 2.065, 21.175], [-12.4, 5.096, 21.123], [-12.386, 2.14, 23.658], [-9.387, 5.178, 23.557], [-6.225, 2.12, 23.566], [-3.032, 5.032, 23.601], [-2.732, 1.703, 23.596], [-12.16, 4.786, 23.562], [-8.918, 1.855, 23.624], [-5.905, 4.746, 23.641], [-1.155, 6.276, 25.223], [-10.512, 3.353, 25.14], [-7.378, 6.299, 25.263], [-4.328, 3.249, 25.105], [-10.825, 0.648, 25.242], [-7.832, 3.727, 25.187], [-4.619, 0.594, 25.217], [-1.566, 3.547, 25.171]]}}, {"contact_face": "(131)", "contact_strains_percent": [1.4, -6.2], "area_angstrom2": 73.8, "formula": "As36Ga72In18", "electron_barrier_eV": 0.15, "hole_barrier_eV": 0.37, "interface_energy_J_per_m2": 0.67, "k_mesh": [4, 4, 1], "largest_force_eV_per_angstrom": 0.066, "relaxation_settled": true, "thickest_mixed_layer_angstrom": 0.0, "contact_atoms": 52, "contact_atoms_over_3.6_angstrom_from_the_semiconductors": 32, "structure_from_the_learned_potential": {"lattice_angstrom": [[-4.154, 5.92, 0.0], [-8.308, -5.92, 0.0], [1.554, -0.748, 39.45]], "species": ["Ga", "Ga", "Ga", "Ga", "Ga", "Ga", "Ga", "Ga", "Ga", "Ga", "Ga", "Ga", "Ga", "Ga", "Ga", "Ga", "As", "As", "Ga", "Ga", "Ga", "As", "As", "As", "As", "In", "In", "In", "Ga", "Ga", "Ga", "As", "As", "As", "As", "In", "As", "In", "As", "In", "Ga", "As", "Ga", "As", "Ga", "As", "As", "In", "As", "In", "As", "In", "Ga", "As", "Ga", "As", "Ga", "As", "As", "In", "As", "In", "As", "In", "Ga", "As", "Ga", "As", "Ga", "As", "As", "As", "As", "In", "In", "In", "Ga", "Ga", "Ga", "As", "As", "As", "As", "As", "As", "Ga", "In", "In", "Ga", "Ga", "Ga", "In", "Ga", "Ga", "Ga", "Ga", "Ga", "Ga", "Ga", "Ga", "Ga", "Ga", "Ga", "Ga", "Ga", "Ga", "Ga", "Ga", "Ga", "Ga", "Ga", "Ga", "Ga", "Ga", "Ga", "Ga", "Ga", "Ga", "Ga", "Ga", "Ga", "Ga", "Ga", "Ga", "Ga", "Ga"], "cartesian_positions_angstrom": [[-6.552, -1.946, -18.978], [-4.536, 3.724, -17.288], [-9.199, -1.165, -15.766], [-11.727, -0.717, -15.477], [-4.773, -0.756, -15.648], [-8.294, -3.875, -15.228], [-7.051, 0.262, -15.153], [-2.208, 0.551, -15.154], [-4.072, 2.566, -14.952], [-8.498, 2.532, -14.809], [-6.192, 2.44, -13.657], [-6.399, -3.317, -13.516], [-8.172, -1.538, -13.44], [-4.845, 4.8, -13.434], [-3.386, -1.23, -13.528], [-1.951, 2.838, -13.523], [-6.216, 1.27, -11.518], [-10.394, 1.278, -11.486], [-8.311, -0.118, -11.405], [-4.08, -0.036, -11.445], [-4.228, 5.938, -11.314], [-2.095, 1.49, -11.432], [-4.134, -1.375, -9.373], [-8.28, -1.359, -9.293], [-4.191, 4.58, -9.287], [-6.226, 2.923, -9.428], [-6.218, -2.979, -9.407], [-2.083, 3.035, -9.321], [-4.152, -0.015, -7.276], [-8.295, 0.019, -7.24], [-4.167, 5.949, -7.233], [-6.218, 1.371, -7.3], [-10.379, 1.373, -7.291], [-2.091, 1.378, -7.281], [-8.308, -1.363, -5.193], [-10.385, -2.96, -5.193], [-4.154, -1.363, -5.193], [-6.231, -2.96, -5.193], [-4.154, 4.557, -5.193], [-6.231, 2.96, -5.193], [-8.308, 0.0, -3.116], [-2.077, 1.363, -3.116], [-4.154, 0.0, -3.116], [-10.385, 1.363, -3.116], [-12.462, 0.0, -3.116], [-6.231, 1.363, -3.116], [-8.308, -1.363, -1.038], [-10.385, -2.96, -1.038], [-4.154, -1.363, -1.038], [-6.231, -2.96, -1.038], [-4.154, 4.557, -1.038], [-6.231, 2.96, -1.038], [-8.308, 0.0, 1.038], [-2.077, 1.363, 1.038], [-4.154, 0.0, 1.038], [-10.385, 1.363, 1.038], [-12.462, 0.0, 1.038], [-6.231, 1.363, 1.038], [-8.308, -1.363, 3.116], [-10.385, -2.96, 3.116], [-4.154, -1.363, 3.116], [-6.231, -2.96, 3.116], [-4.154, 4.557, 3.116], [-6.231, 2.96, 3.116], [-8.308, 0.0, 5.193], [-2.077, 1.363, 5.193], [-4.154, 0.0, 5.193], [-10.385, 1.363, 5.193], [-12.462, 0.0, 5.193], [-6.231, 1.363, 5.193], [-8.315, -1.396, 7.226], [-4.16, 4.557, 7.265], [-4.142, -1.375, 7.254], [-2.091, 2.939, 7.294], [-6.225, -2.973, 7.297], [-6.227, 2.945, 7.283], [-8.323, -0.04, 9.268], [-4.144, 5.934, 9.32], [-4.158, -0.024, 9.317], [-6.242, 1.309, 9.35], [-10.373, 1.354, 9.405], [-2.08, 1.383, 9.443], [-8.384, -1.489, 11.256], [-4.08, 4.406, 11.275], [-4.137, -1.485, 11.32], [-2.078, 3.0, 11.3], [-6.248, -3.062, 11.586], [-6.202, 2.839, 11.476], [-8.293, -0.026, 13.265], [-4.133, 5.548, 13.433], [-4.277, -0.176, 13.374], [-1.945, 1.839, 13.683], [-6.248, 1.465, 13.698], [-6.945, -4.168, 13.946], [-10.216, -0.531, 14.997], [-6.375, -0.69, 15.157], [-2.121, -0.714, 14.881], [-8.402, 3.84, 15.378], [-8.362, -2.275, 15.026], [-3.999, 3.876, 15.498], [-3.208, 1.535, 16.239], [-9.031, 1.523, 16.028], [-11.058, -1.055, 17.741], [-4.908, -0.134, 17.302], [-5.946, 2.058, 16.112], [-7.564, -4.132, 16.692], [-0.996, 0.002, 17.162], [-7.472, 0.396, 17.908], [-6.958, 4.019, 17.605], [-8.556, -1.936, 17.682], [-5.881, 5.644, 19.673], [-8.129, -1.2, 20.187], [-2.145, 2.271, 18.406], [-6.75, 2.296, 19.508], [-4.348, -0.282, 19.78], [-10.445, 0.003, 20.182], [-4.151, 3.587, 19.769], [-5.741, -4.066, 18.489], [-5.06, 1.675, 21.442], [-11.193, 2.297, 21.751], [-4.075, 5.547, 21.793], [-6.212, -0.65, 21.738], [-7.418, 2.362, 22.168], [-1.044, 2.311, 20.67], [-2.636, 0.312, 22.113], [-9.005, 0.343, 22.446]]}, "structure_relaxed_in_r2scan": {"lattice_angstrom": [[-4.154, 5.92, 0.0], [-8.308, -5.92, 0.0], [1.459, -0.714, 39.47]], "species": ["Ga", "Ga", "Ga", "Ga", "Ga", "Ga", "Ga", "Ga", "Ga", "Ga", "Ga", "Ga", "Ga", "Ga", "Ga", "Ga", "As", "As", "Ga", "Ga", "Ga", "As", "As", "As", "As", "In", "In", "In", "Ga", "Ga", "Ga", "As", "As", "As", "As", "In", "As", "In", "As", "In", "Ga", "As", "Ga", "As", "Ga", "As", "As", "In", "As", "In", "As", "In", "Ga", "As", "Ga", "As", "Ga", "As", "As", "In", "As", "In", "As", "In", "Ga", "As", "Ga", "As", "Ga", "As", "As", "As", "As", "In", "In", "In", "Ga", "Ga", "Ga", "As", "As", "As", "As", "As", "As", "Ga", "In", "In", "Ga", "Ga", "Ga", "In", "Ga", "Ga", "Ga", "Ga", "Ga", "Ga", "Ga", "Ga", "Ga", "Ga", "Ga", "Ga", "Ga", "Ga", "Ga", "Ga", "Ga", "Ga", "Ga", "Ga", "Ga", "Ga", "Ga", "Ga", "Ga", "Ga", "Ga", "Ga", "Ga", "Ga", "Ga", "Ga", "Ga", "Ga"], "cartesian_positions_angstrom": [[-6.495, -1.946, -18.924], [-4.496, 3.665, -17.271], [-9.196, -1.16, -15.765], [-11.732, -0.708, -15.51], [-4.75, -0.747, -15.711], [-8.319, -3.93, -15.265], [-7.043, 0.252, -15.161], [-2.268, 0.57, -15.155], [-4.079, 2.597, -14.938], [-8.52, 2.54, -14.84], [-6.224, 2.42, -13.649], [-6.403, -3.314, -13.495], [-8.164, -1.545, -13.42], [-4.837, 4.755, -13.418], [-3.386, -1.236, -13.538], [-1.943, 2.829, -13.506], [-6.223, 1.282, -11.495], [-10.412, 1.265, -11.467], [-8.316, -0.101, -11.391], [-4.085, -0.045, -11.473], [-4.24, 5.925, -11.321], [-2.097, 1.507, -11.414], [-4.142, -1.366, -9.364], [-8.282, -1.354, -9.281], [-4.2, 4.58, -9.27], [-6.236, 2.932, -9.416], [-6.222, -2.976, -9.41], [-2.087, 3.047, -9.316], [-4.156, -0.016, -7.279], [-8.293, 0.021, -7.241], [-4.167, 5.951, -7.234], [-6.22, 1.375, -7.293], [-10.38, 1.376, -7.291], [-2.095, 1.38, -7.281], [-8.308, -1.363, -5.193], [-10.385, -2.96, -5.193], [-4.154, -1.363, -5.193], [-6.231, -2.96, -5.193], [-4.154, 4.557, -5.193], [-6.231, 2.96, -5.193], [-8.308, 0.0, -3.116], [-2.077, 1.363, -3.116], [-4.154, 0.0, -3.116], [-10.385, 1.363, -3.116], [-12.462, 0.0, -3.116], [-6.231, 1.363, -3.116], [-8.308, -1.363, -1.038], [-10.385, -2.96, -1.038], [-4.154, -1.363, -1.038], [-6.231, -2.96, -1.038], [-4.154, 4.557, -1.038], [-6.231, 2.96, -1.038], [-8.308, 0.0, 1.038], [-2.077, 1.363, 1.038], [-4.154, 0.0, 1.038], [-10.385, 1.363, 1.038], [-12.462, 0.0, 1.038], [-6.231, 1.363, 1.038], [-8.308, -1.363, 3.116], [-10.385, -2.96, 3.116], [-4.154, -1.363, 3.116], [-6.231, -2.96, 3.116], [-4.154, 4.557, 3.116], [-6.231, 2.96, 3.116], [-8.308, 0.0, 5.193], [-2.077, 1.363, 5.193], [-4.154, 0.0, 5.193], [-10.385, 1.363, 5.193], [-12.462, 0.0, 5.193], [-6.231, 1.363, 5.193], [-8.321, -1.391, 7.224], [-4.166, 4.559, 7.26], [-4.145, -1.372, 7.245], [-2.096, 2.936, 7.3], [-6.227, -2.972, 7.299], [-6.23, 2.938, 7.292], [-8.331, -0.039, 9.27], [-4.161, 5.935, 9.316], [-4.166, -0.024, 9.308], [-6.249, 1.31, 9.355], [-10.386, 1.35, 9.39], [-2.096, 1.385, 9.438], [-8.405, -1.499, 11.24], [-4.088, 4.406, 11.251], [-4.169, -1.491, 11.291], [-2.098, 2.972, 11.324], [-6.274, -3.073, 11.578], [-6.217, 2.864, 11.475], [-8.291, -0.064, 13.262], [-4.144, 5.54, 13.415], [-4.269, -0.159, 13.342], [-1.954, 1.844, 13.726], [-6.245, 1.452, 13.686], [-6.964, -4.191, 13.919], [-10.22, -0.553, 15.037], [-6.393, -0.667, 15.18], [-2.132, -0.75, 14.869], [-8.436, 3.87, 15.388], [-8.356, -2.297, 15.031], [-4.022, 3.859, 15.465], [-3.179, 1.533, 16.296], [-9.032, 1.532, 16.034], [-11.042, -1.128, 17.647], [-4.875, -0.139, 17.346], [-5.892, 2.051, 16.11], [-7.526, -4.145, 16.741], [-0.972, 0.021, 17.127], [-7.438, 0.354, 17.845], [-6.933, 4.028, 17.546], [-8.55, -1.953, 17.645], [-5.854, 5.528, 19.636], [-8.107, -1.116, 20.15], [-2.095, 2.231, 18.468], [-6.851, 2.269, 19.48], [-4.329, -0.274, 19.837], [-10.439, -0.027, 20.166], [-4.136, 3.595, 19.71], [-5.615, -4.053, 18.538], [-5.062, 1.71, 21.336], [-11.225, 2.356, 21.783], [-3.982, 5.612, 21.879], [-6.256, -0.602, 21.777], [-7.364, 2.43, 22.139], [-1.057, 2.298, 20.739], [-2.596, 0.301, 22.052], [-9.031, 0.465, 22.487]]}}], "notes_on_the_results": {"notes": ["at electron barriers under 0.17 eV the Fermi level is inside r²SCAN's own conduction band, whose electrons may hold the barrier up", "in cell 4 the thin contact has sheared, changed its structure or lost its order, as most atoms in its middle have left its crystal's sites, and the interface energy includes what that gained", "the calculated gap is 0.2 to 0.4 eV narrower than the measured one"]}, "run_times": ["structure search with the learned potential PET-MAD, 9 runs (124 to 183 atoms): 424 to 810 s each on 16 vCPUs (AMD EPYC, Intel Xeon).", "r²SCAN relaxation in our DFT code, 3 runs (124 to 138 atoms): 142 to 151 s each on 16 vCPUs (AMD EPYC, Intel Xeon).", "r²SCAN single point in our DFT code (124 atoms): 1,573 s on 16 vCPUs (Intel Xeon).", "r²SCAN single point in our DFT code, 2 runs (126 to 138 atoms): 132 to 182 s each on 16 vCPUs (AMD EPYC).", "structure search with the learned potential PET-MAD (177 atoms): 1,046 s on 16 vCPUs (AMD EPYC).", "r²SCAN relaxation of a contact's cell in our DFT code (177 atoms): 375 s on 32 vCPUs (Intel Xeon).", "r²SCAN single point of a contact's cell in our DFT code (177 atoms): 194 s on 32 vCPUs (Intel Xeon).", "r²SCAN single point of the bulk semiconductor in our DFT code (4 atoms): 7 s on 16 vCPUs (Intel Xeon).", "r²SCAN single points of the bulk references in our DFT code, 4 runs (1 to 4 atoms): 4 to 9 s each on 8 vCPUs (AMD EPYC, Intel Xeon)."]}